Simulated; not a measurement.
{"formula": "C6H16Cl4N2O4Pd", "space_group": "P-1", "property": "spin–orbit splittings at the band edges", "method": {"name": "r²SCAN with spin–orbit coupling", "program": "dft", "known_error": "In our tests on 11 semiconductors with no atom heavier than tellurium, r²SCAN's split-off energies were typically 5% under the measured ones (in Carrier and Wei, arXiv:cond-mat/0403409), while its gaps are usually too narrow, and its spin splittings have had only one test against measurement (Sakano et al., arXiv:1205.3005)."}, "notes": ["The bands, and so the gap, were made self-consistent with spin–orbit coupling, with no atom moved.", "The crystal has an inversion, which with time reversal keeps every level twofold, so no band's spins are split.", "Coordinates of k are in the reciprocal axes of the conventional cell.", "The remaining notes are on the crystal's structure and ground state.", "In a crystal of molecules, the gap in r²SCAN+rVV10 was typically 35 to 45% narrower than by G₀W₀ in our tests."], "values": {"r²SCAN_gap_without_the_coupling_eV": 2.14, "r²SCAN_gap_with_the_coupling_eV": 2.07, "valence_top_at": "zone-boundary point k = (0.5, 0, 0)", "conduction_bottom_at": "zone-boundary point k = (0, 0.5, 0.5)", "valence_spin_splitting_meV": 0, "valence_spin_splitting_coefficient_α_eV_Å": 0, "conduction_spin_splitting_meV": 0, "conduction_spin_splitting_coefficient_α_eV_Å": 0}, "structure": {"cell": {"a": 6.373, "b": 7.295, "c": 8.471, "alpha": 80.38, "beta": 84.49, "gamma": 68.14}, "sites": [["N", "2i", 0.3285, 0.2616, 0.1469], ["H", "2i", 0.1017, 0.847, 0.4534], ["H", "2i", 0.0858, 0.4791, 0.2695], ["H", "2i", 0.2129, 0.2658, 0.0683], ["H", "2i", 0.3169, 0.3779, 0.5205], ["H", "2i", 0.4169, 0.3485, 0.0921], ["H", "2i", 0.4452, 0.1171, 0.1677], ["H", "2i", 0.4601, 0.4556, 0.3479], ["H", "2i", 0.4666, 0.8023, 0.5798], ["Pd", "1a", 0, 0, 0], ["C", "2i", 0.1144, 0.1853, 0.3832], ["C", "2i", 0.2176, 0.3327, 0.2988], ["C", "2i", 0.3938, 0.3414, 0.404], ["O", "2i", 0.0508, 0.7388, 0.5164], ["O", "2i", 0.1935, 0.0096, 0.3613], ["Cl", "2i", 0.1911, 0.6842, 0.9298], ["Cl", "2i", 0.2264, 0.1301, 0.8212]], "relaxed_in": "r²SCAN+rVV10", "starting_structure": "a measured one from the Crystallography Open Database"}, "ground_state": {"method": "r²SCAN+rVV10", "program": "dft", "energy_above_hull_meV_per_atom": 107, "magnetic_order": "none"}, "notes_on_the_results": {"notes": ["Without the coupling, the valence edge at the zone-boundary point k = (0.5, 0, 0) has three levels within 229 meV. With it, the second pair of levels there lies 89 meV lower than the first, and the third 411 meV lower. The closest fit to one threefold level has a split-off energy of 318 meV. That doesn't count as a value, since without the coupling another level lies only 213 meV beyond them, and may be among those pairs.", "Without the coupling, the conduction edge isn't a threefold level that lies clear of the other bands, so it gets no split-off energy.", "The remaining notes are on the crystal's structure and ground state.", "Its volume ends 6% smaller than in the measured structure from which it began. The calculation leaves out thermal and zero-point expansion."]}, "run_times": {"this_property": ["r²SCAN single point, 2 runs (33 atoms): 6 s (36 k-points) and 25 s (120 k-points) on 16 vCPUs.", "r²SCAN single point with band energies, 2 runs (33 atoms, 36 k-points): 10 s (bands at 111 k-points) and 11 s (bands at 81 k-points) on 16 vCPUs (AMD EPYC).", "r²SCAN+SOC single point with band energies (33 atoms, 36 k-points, with a search for the band edges over many further k-points): 16 s on 16 vCPUs (AMD EPYC).", "Together these used 18 vCPU-minutes."]}}